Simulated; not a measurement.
{"formula": "Y3InO6", "space_group": "R-3", "property": "electric field gradients and quadrupole couplings", "method": {"name": "r²SCAN", "program": "dft", "known_error": "In our tests on 74 crystals, 83 quadrupole couplings of various elements lay typically 10% from the measured ones, and within 25% four times in five, though small ones can be far off."}, "notes": ["The gradients are for atoms at rest. Vzz is the tensor's principal value of largest size. A coupling is the size of eQVzz/h, for the isotope's tabulated quadrupole moment Q (Stone, IAEA, INDC(NDS)-0833, 2021). A site's number counts its element's sites in the structure's order.", "Spin–orbit coupling is left out, which can move the gradients at and beside In. In our tests it moved some heavy elements' by next to nothing, and Bi's in Bi₂Se₃ by over half.", "The remaining notes are on the crystal's structure and ground state.", "The gap in r²SCAN is typically 20 to 30% too narrow, by our tests."], "caution": "The crystal's structure or ground state is in some doubt; see the notes after the results.", "values": {"sites": {"Y": {"Vzz_1e21_V_per_m2": -7.43, "asymmetry": 0.48}, "In1": {"Vzz_1e21_V_per_m2": -5.46, "asymmetry": 0.0, "Vzz_axis": "along c", "isotope": "115In", "quadrupole_coupling_size_MHz": 102, "highest_NQR_line_MHz": 17.0}, "In2": {"Vzz_1e21_V_per_m2": 7.27, "asymmetry": 0.0, "Vzz_axis": "along c", "isotope": "115In", "quadrupole_coupling_size_MHz": 136, "highest_NQR_line_MHz": 22.6}, "O1": {"Vzz_1e21_V_per_m2": 3.43, "asymmetry": 0.13, "isotope": "17O", "quadrupole_coupling_size_MHz": 2.13, "highest_NQR_line_MHz": 0.635}, "O2": {"Vzz_1e21_V_per_m2": 2.97, "asymmetry": 0.24, "isotope": "17O", "quadrupole_coupling_size_MHz": 1.84, "highest_NQR_line_MHz": 0.546}}}, "structure": {"cell": {"a": 9.521, "c": 11.064}, "sites": [["Y", "18f", 0.0407, 0.2664, 0.2065], ["In", "3a", 0, 0, 0], ["In", "3b", 0, 0, 0.5], ["O", "18f", 0.0268, 0.2136, 0.4028], ["O", "18f", 0.0281, 0.1873, 0.8752]], "relaxed_in": "r²SCAN", "starting_structure": "a calculated one from the Alexandria database"}, "ground_state": {"method": "r²SCAN", "program": "dft", "energy_above_hull_meV_per_atom": 9, "magnetic_order": "none"}, "notes_on_the_results": {"notes": ["By Löwdin's projections, In1's p orbital along the axis of Vzz holds 0.44 electrons, and the two across it 0.42 each on average; In2's p orbital along the axis of Vzz holds 0.39 electrons, and the two across it 0.43 each on average. These counts move charge from anions to cations, so they compare only between sites with like neighbours, and to about 0.03 electron. So small an imbalance says little about the gradient.", "The remaining notes are on the crystal's structure and ground state.", "Learned potentials relaxed some other structures of this formula and put them higher, and DFT didn't calculate them, so one may still be lower."]}, "run_times": {"this_property": ["r²SCAN single point with electric field gradients (20 atoms, 128 k-points): 24 s on 4 vCPUs (AMD EPYC).", "r²SCAN single point (20 atoms, 128 k-points): 34 s on 4 vCPUs (AMD EPYC).", "Together these used 3.9 vCPU-minutes."]}}